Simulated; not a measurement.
{"material": "amorphous As₂₈Ge₁₇Se₅₅", "nominal_atomic_percent": {"As": 28.0, "Ge": 17.0, "Se": 55.0}, "how_its_cells_were_made": "A learned potential (a NEP) cooled 6 melts of about 100 atoms (starting temperature 1200 K) at 0.7 K/ps, under 0.3 GPa, and another, PET-MAD, annealed them. VASP, in r²SCAN+rVV10 without spin, then relaxed each glass's atoms and volume at 0 K. The melts were cooled under a load, which was chosen to bring six trial glasses near their measured densities. So fast a quench leaves more disorder than a real glass has, and the composition may really crystallise or unmix.", "cell": "Number 3 of 6. One cell's values scatter about the glass's.", "atoms_in_the_cell": {"As": 28, "Ge": 17, "Se": 55}, "structure": {"method": "A learned potential's quench, last relaxed in r²SCAN+rVV10 by our DFT code.", "cubic_cell_side_angstrom": 14.233, "positions_angstrom": {"As": [[9.07, 12.7, 7.9], [10.39, 5.09, 3.98], [11.64, 9.24, 5.91], [2.43, 14.14, 7.28], [11.53, 2.47, 11.13], [4.36, 2.2, 11.99], [0.82, 8.94, 0.42], [3.65, 13.15, 13.58], [1.24, 8.23, 8.53], [13.02, 11.14, 13.21], [8.55, 1.76, 3.86], [6.81, 13.04, 4.77], [10.98, 3.68, 1.98], [4.9, 1.72, 0.14], [13.39, 3.54, 2.78], [9.58, 10.61, 11.75], [4.75, 2.13, 6.66], [6.42, 3.68, 6.18], [1.92, 1.48, 9.12], [11.13, 13.72, 4.8], [5.48, 13.07, 11.81], [1.12, 9.91, 2.76], [8.95, 5.63, 9.64], [7.18, 14.14, 7.02], [6.89, 9.52, 2.04], [8.56, 9.33, 9.81], [4.45, 8.42, 14.15], [9.44, 2.22, 9.79]], "Ge": [[2.89, 11.18, 10.36], [6.75, 8.49, 13.1], [8.1, 7.72, 4.5], [0.16, 2.49, 6.03], [0.71, 12.52, 7.88], [4.02, 11.38, 3.15], [6.97, 7.73, 7.58], [13.66, 4.75, 0.52], [13.16, 11.18, 5.68], [6.12, 5.06, 13.72], [12.36, 7.33, 9.18], [4.92, 5.83, 5.25], [2.7, 5.52, 13.75], [13.05, 7.26, 5.65], [10.82, 13.84, 12.42], [2.47, 5.91, 6.1], [1.23, 1.91, 0.15]], "Se": [[14.2, 2.61, 8.39], [8.88, 12.88, 11.39], [3.21, 7.57, 12.31], [10.26, 1.79, 13.09], [10.96, 6.41, 10.83], [3.78, 2.98, 8.66], [0.04, 7.71, 10.59], [4.79, 6.28, 1.09], [1.97, 3.77, 5.13], [6.76, 3.1, 0.64], [1.1, 7.64, 5.11], [0.41, 3.58, 12.84], [3.39, 9.18, 9.18], [4.84, 4.52, 11.77], [0.63, 11.73, 10.12], [11.39, 12.5, 0.07], [5.7, 5.46, 7.67], [13.83, 1.34, 1.76], [6.41, 1.04, 11.53], [1.96, 12.14, 2.24], [9.73, 14.16, 2.84], [8.5, 3.9, 11.25], [9.01, 1.28, 6.23], [1.13, 0.42, 5.34], [12.24, 2.72, 5.14], [8.42, 6.05, 2.86], [6.39, 9.33, 10.93], [12.64, 12.79, 7.4], [12.26, 6.54, 3.51], [2.08, 5.99, 8.45], [12.66, 9.27, 0.46], [9.13, 7.13, 6.52], [3.11, 2.79, 1.37], [6.29, 0.99, 3.8], [1.23, 10.87, 6.25], [7.55, 10.86, 8.22], [12.61, 5.76, 7.41], [12.62, 12.2, 3.58], [9.83, 11.89, 5.78], [4.55, 12.36, 5.27], [7.96, 6.41, 13.14], [8.25, 9.88, 0.09], [12.49, 0.23, 10.86], [3.1, 10.94, 12.76], [9.7, 3.95, 8.11], [1.6, 0.05, 12.9], [11.88, 10.65, 11.11], [8.7, 9.83, 3.58], [5.88, 8.28, 5.27], [11.69, 9.46, 8.29], [4.31, 12.97, 9.7], [0.96, 6.64, 1.23], [3.35, 9.1, 3.29], [5.92, 11.71, 1.76], [11.38, 5.3, 0.2]]}}, "density": {"method": "The volume that VASP's r²SCAN+rVV10 gave after the learned potential's quench.", "known_error": "It was about 4% under the measured density in 32 chalcogenide glasses and films.", "g_per_cm3": 4.42}, "thermal_conductivity": {"method": "Calculated by the harmonic theory of Allen and Feldman, in r²SCAN+rVV10 without spin, by our plane-wave PAW DFT code. That relaxed the cell's atoms again at its volume, to 0.003 eV/Å, and found its force constants by perturbation theory, at 300 eV and Γ. They were interpolated to 4×4×4 wavevectors, with the long-ranged forces of the Born charges. A mode's diffusivity sums its couplings to the others by the heat flux, and we gave that sum's delta function a Gaussian's standard deviation of 0.41 meV, which is four spacings of the lower half of the modes. The modes have Bose–Einstein statistics, and the structure is frozen at every temperature. Anharmonicity, the long free paths of sound waves, any electrons' heat and a film's interfaces are left out.", "known_error": "It usually reads low, and it failed its check on changes. For about 35 chalcogenide glasses and films at room temperature, it gave a median of about 0.75 of the measured value, and 0.6 to 1.15 for eight in ten. Most bulk selenides read about 0.7, as did Ge₂Sb₂Te₅, the best-measured film, while one laboratory's films and two Te-rich glasses mostly read high. It followed the changes among bulk Ge–Ga–Se glasses, but among like tellurides it did worse than assuming none. Other temperatures are unchecked, and many such glasses soften or crystallise below 600 K.", "at_300_k_w_per_m_k": 0.143, "along_x_y_and_z_at_300_k_w_per_m_k": [0.147, 0.167, 0.114], "by_temperature_w_per_m_k": {"100 K": 0.128, "150 K": 0.136, "200 K": 0.14, "250 K": 0.141, "300 K": 0.143, "400 K": 0.144, "500 K": 0.144, "600 K": 0.144}}, "dielectric_response": {"method": "Perturbation theory in r²SCAN+rVV10 by our DFT code, on one shifted k-point, with the ions' part from the harmonic modes at Γ. One soft mode can dominate that part in a cell.", "known_error": "These weren't checked against measurements, and defect levels in a quenched cell's gap can inflate them. In 99 chalcogenide cells the electronic constant was a median 6% above that of a method in VASP, and the static one 9%.", "electronic_dielectric_constant": 8.49, "static_dielectric_constant": 11.7, "mean_born_charges_e": {"As": 1.18, "Ge": 2.3, "Se": -1.31}}, "run_times": ["r²SCAN+rVV10 relaxation, perturbation theory with a field and Allen–Feldman sums in our DFT code (100 atoms): 1,034 s on 16 vCPUs (AMD EPYC)."]}